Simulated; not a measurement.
{"material": "amorphous Si₅₀Ti₂₅Zr₂₅ oxide", "nominal_atomic_percent": {"O": 66.67, "Si": 16.67, "Ti": 8.33, "Zr": 8.33}, "how_its_cells_were_made": "The learned potential PET-MAD-S 1.6 cooled 6 melts of about 100 atoms (starting temperature 3600 to 4300 K) at 79 to 95 K/ps, with its pressure corrected to DFT's, to 45% of their starting temperature, and then to 300 K in a few ps. VASP, in r²SCAN+rVV10 without spin, then relaxed each glass's atoms and volume at 0 K. Springs kept the hot anions from pairing. So fast a quench leaves more disorder than a real glass has, and the composition may really crystallise or unmix.", "cells": 6, "density": {"method": "The volume that VASP's r²SCAN+rVV10 gave after the learned potential's quench.", "known_error": "It was 4% from the measured density (root mean square) in 45 oxide glasses and dense films.", "g_per_cm3": 3.31}, "thermal_conductivity": {"method": "Calculated by the harmonic theory of Allen and Feldman, in r²SCAN+rVV10 without spin, by our plane-wave PAW DFT code. That relaxed each cell's atoms again at its volume, to 0.003 eV/Å, and found its force constants by perturbation theory, at 500 eV and Γ. They were interpolated to 4×4×4 wavevectors, with the long-ranged forces of the Born charges. A mode's diffusivity sums its couplings to the others by the heat flux, and we gave that sum's delta function a Gaussian's standard deviation of 1.3 meV, which is four spacings of the lower half of the modes. The modes have Bose–Einstein statistics, and the structure is frozen at every temperature. Anharmonicity, the long free paths of sound waves, any electrons' heat and a film's interfaces are left out.", "known_error": "It usually reads low, and it failed its check on films. For about 55 bulk oxide glasses at room temperature, it gave a median 0.8 of the measured value, and 0.65 to 1.1 for eight in ten. About a quarter of those were measured as diffusivities, which we multiplied by our own heat capacities. For 19 oxide and nitride films the median was 0.8 too, but that range was 0.5 to 1.6, and it predicted the changes between one laboratory's films no better than assuming none. In–Zn and In–Ga–Zn oxides read 0.45 to 0.75, and no oxide of Hf or Zr could be checked. Other temperatures are nearly unchecked, and the cold values can be much lower still, as Si₃N₄'s was at 100 K.", "numerical_tests": "In tests on three to fourteen oxide cells each, other k-points, a higher cutoff or HSE06 moved the value at 300 K by under 2%. Twice the atoms moved Al₂O₃'s by 2%, and SiO₂'s by −1 ± 8%. VASP's force constants, with our own sum, agreed within 3% in two cells.", "cautions": ["Some of these results are doubtful; see the notes after them."], "at_300_k_w_per_m_k": 0.797, "its_standard_error_over_the_cells": 0.02, "by_cell_at_300_k_w_per_m_k": {"1": 0.789, "2": 0.861, "3": 0.859, "4": 0.77, "5": 0.76, "6": 0.744}, "thermal_diffusivity_at_300_k_mm2_per_s": 0.392, "by_temperature_w_per_m_k": {"100 K": 0.405, "150 K": 0.555, "200 K": 0.661, "250 K": 0.738, "300 K": 0.797, "400 K": 0.878, "500 K": 0.928, "600 K": 0.96}, "notes_on_the_results": {"cautions": ["In cell 1, some interpolated modes away from Γ are imaginary, and are left out."]}}, "minimum_thermal_conductivity": {"method": "Cahill and Pohl's formula, for comparison, with the speeds of sound from Voigt's averages of VASP's r²SCAN+rVV10 elastic constants. For those a learned potential proposed how the ions follow a strain.", "known_error": "For about 75 oxides and nitrides, the value at 300 K was a median 1.0 times the measured one, and 0.7 to 1.6 for eight in ten. Such cells' Young's moduli average about a fifth under the measured ones, so the speeds are probably a tenth low.", "longitudinal_and_transverse_speeds_km_per_s": [5.6, 3.12], "at_300_k_w_per_m_k": 1.0, "at_high_temperature_w_per_m_k": 1.2}, "thermodynamics": {"method": "Our harmonic sums over the same r²SCAN+rVV10 modes of our DFT code, at constant volume.", "known_error": "They weren't checked against measurements. They leave out anharmonicity, expansion, the glass transition and the configurational entropy.", "heat_capacity_j_per_g_k": {"100 K": 0.229, "150 K": 0.358, "200 K": 0.463, "250 K": 0.546, "300 K": 0.613, "400 K": 0.709, "500 K": 0.77, "600 K": 0.81}, "vibrational_entropy_at_300_k_j_per_k_and_mole_of_atoms": 16.1, "zero_point_energy_mev_per_atom": 88.1}, "vibrations": {"method": "Our sums over the same harmonic r²SCAN+rVV10 modes and Allen–Feldman diffusivities of our DFT code, with the cells pooled. A participation ratio is 1 where all atoms share a mode's energy equally.", "known_error": "They weren't checked against measurements. In four cells of various glasses, VASP's wavenumbers agreed within about 5 cm⁻¹ (root mean square). So small a cell describes the lowest band poorly, and overstates a localised mode's participation ratio.", "columns": ["per cent of the modes", "their mean diffusivity in mm²/s", "per cent of the conductivity at 300 K", "their mean participation ratio at Γ", "per cent of the infrared intensity at Γ, by the Born charges of every cell"], "by_wavenumber_per_cm": {"0 to 100": [6.2, 0.786, 18.5, 0.38, 0.3], "100 to 200": [14.5, 0.543, 29.0, 0.42, 1.5], "200 to 300": [15.3, 0.393, 20.7, 0.44, 5.0], "300 to 400": [13.4, 0.288, 11.8, 0.41, 9.5], "400 to 500": [11.5, 0.257, 7.9, 0.37, 12.0], "500 to 600": [8.6, 0.231, 4.4, 0.3, 11.3], "600 to 700": [6.6, 0.249, 3.0, 0.25, 9.6], "700 to 800": [5.4, 0.184, 1.5, 0.2, 7.4], "800 to 900": [4.8, 0.185, 1.0, 0.16, 12.6], "900 to 1000": [6.0, 0.198, 1.0, 0.16, 16.3], "1000 to 1100": [5.6, 0.281, 1.0, 0.17, 10.7], "1100 to 1200": [2.1, 0.234, 0.2, 0.08, 3.4], "1200 to 1300": [0.2, 0.064, 0.0, 0.02, 0.2]}}, "dielectric_response": {"method": "Perturbation theory in r²SCAN+rVV10 by our DFT code, on a shifted 2×2×2 mesh, with the ions' part from the harmonic modes at Γ. One soft mode can dominate that part in a cell, so these are medians over every cell.", "known_error": "These weren't themselves checked against measurements. In 356 oxide cells both constants were a median 2% above those of a method in VASP, whose static constant erred by about 25% against measured oxides. That one was 1.6 to 1.8 times too high for five of nine films with much La or Zr, and only 0.4 to 0.6 of the four highest measured constants, those of Nb₂O₅, SrTa₂O₆, LaLuO₃ and a bismuth borate.", "electronic_dielectric_constant": 3.22, "static_dielectric_constant": 9.4, "mean_born_charges_e": {"O": -2.04, "Si": 3.64, "Ti": 4.26, "Zr": 4.84}}, "run_times": ["r²SCAN+rVV10 relaxation, perturbation theory with a field and Allen–Feldman sums in our DFT code, 6 runs (99 to 102 atoms): 438 to 619 s each on 16 vCPUs (AMD EPYC)."]}